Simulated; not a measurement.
{"formula": "Ba4SbP", "space_group": "P4/mmm", "property": "optical response and colour of a metal", "method": {"name": "r²SCAN+rVV10", "program": "dft", "known_error": "In our tests on 21 metals, its reflectance near 633 nm missed the measured one by 4 percentage points in the median, but by 19 to 28 in copper, TiN and AuAl₂, and in an earlier test by 38 in VN."}, "notes": ["The spectrum is that of independent particles, without local fields or spin–orbit coupling. The free electrons' damping isn't calculated, but taken as 0.1 eV. The transitions between bands are smeared by 0.1 eV, and their lifetimes, which would smooth peaks and dips, are left out.", "A reflectance is a flat surface's at normal incidence, and the colour is that of its mirror reflection in daylight. They and ε are means over polarisations. The film is free-standing and has that mean ε, and the sunlight is AM1.5G. The sphere is far smaller than the wavelength, and a value for a range is a mean over photon energy.", "The lowest plasmon is taken as the first energy at which ε₁ rises through zero with an ε₂ under 2, or under 5 if that zero is sharp. The strongest peak of energy loss can lie far higher. Over 8 eV ε₁ often grazes zero, so the plasmon can be many eV wide, and another zero could have counted. Its energy hasn't been tested against measurement."], "values": {"unscreened_plasma_energy_of_free_electrons_eV": 2.23, "polarisation_of_plasmon_and_onset": "none, as they are those of the mean ε", "lowest_plasmon_eV": 8.91, "interband_onset_eV": null, "reflectance_percent": {"450 nm": 32, "550 nm": 26, "633 nm": 24, "650 nm": 24}, "permittivity_at_633_nm": {"ε1": 6.4, "ε2": 4.0}, "interband_ε2": {"0.5 eV": 12, "0.75 eV": 2.0, "1 eV": 2.3, "1.25 eV": 2.1, "1.5 eV": 4.0, "2 eV": 4.0, "3 eV": 9.1, "5 eV": 6.8}, "colour_CIELAB": {"L*": 58, "a*": 2, "b*": -9, "C*": 9}, "sunlight_absorbed_by_an_opaque_piece_percent": 72, "daylight_through_a_10_nm_film_percent": 60, "width_of_hyperbolic_range_eV": 0.0, "absorption_of_a_small_sphere_in_water_um2_per_um3": {"400 to 700 nm": 9.5, "700 to 1350 nm": 5.4}, "mean_interband_ε2_from_800_to_2500_nm": 3.3}, "structure": {"cell": {"a": 5.574, "c": 7.95}, "sites": [["Ba", "4i", 0, 0.5, 0.2715], ["Sb", "1a", 0, 0, 0], ["P", "1d", 0.5, 0.5, 0.5]], "relaxed_in": "r²SCAN+rVV10", "starting_structure": "a calculated one from the Alexandria database"}, "ground_state": {"method": "r²SCAN+rVV10", "program": "dft", "energy_above_hull_meV_per_atom": 52, "magnetic_order": "none"}, "notes_on_the_results": {"notes": ["The free electrons' plasma energy is 2.23 eV (2.2 across c and 2.3 along c). The mean ε₁ first rises through zero at 0.84 eV, but with an ε₂ of 3.0 that is too damped to count as a plasmon. With such a loss a zero counts only if its width is under a fifth of its energy, and this one's width is 0.24 eV, which depends on the assumed damping. The lowest zero that is sharp, or has little loss, is the plasmon at 8.91 eV.", "Up to 8 eV, the mean ε₂ of the transitions between bands has a local peak of 9.9 at 3.2 eV. It is already over 1 at 0.3 eV, the lowest energy that is looked at, so no onset is given. A clear window, in which it stays under 1 just above the plasmon, is looked for only where the plasmon lies under 5 eV.", "At 633 nm, depending on the polarisation, it reflects 25% across c and 22% along c, a contrast of 3 points.", "Between 0.5 and 5 eV, a small sphere of it in water absorbs with its most prominent peak at 0.79 eV, where its cross-section for each volume is 19 μm² per μm³ and ε is −3.7 + 2.7i for the polarisation that absorbs most. By 5 eV that cross-section has risen further, to 64. The sphere's plasmon needs ε₁ near −3.5 and a small ε₂.", "From 4.49 eV to 4.74 eV, ε₁ is negative for one polarisation and positive for another, and that is the widest of several such stretches. But to count as hyperbolic it has to be larger in size than ε₂ in both, and no such range is 0.05 eV wide. Within that stretch it comes nearest at 4.64 eV, where ε is 1.6 + 7.1i across c and −0.25 + 6.9i along c."]}, "run_times": {"this_property": ["r²SCAN+rVV10 single point with independent-particle optics (6 atoms, 256 k-points, 116 bands, k·p interpolation between the k-points): 56 s on 4 vCPUs (AMD EPYC)."]}}